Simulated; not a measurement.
{"subject": "Diffusion of Ta along the coincidence interface of Ru(0001) with Al-terminated α-Al2O3(0001)", "series": ["Solutes and the host's own atoms diffusing along the coincidence interface of Ru(0001) with Al-terminated α-Al2O3(0001), in which the moving element changes", "Diffusion of Ta along interfaces of Ru (hcp), in which the liner or cap changes"], "method": "Plane-wave PAW r²SCAN, at a cutoff of 540 eV, with no spin–orbit coupling, zero-point energy, tunnelling or entropy. The periodic cell has 164 sites and one defect, 9.4 Å from its images. Its size is fixed, as are the atoms at its second interface, 14.9 Å away through the Ru and 9.7 Å on the other side. The perfect crystal's cell has 96 sites, and meshes that are about as dense. A learned potential proposed the defect's forms and the hops between them, some of several atoms at once, from 4.5 Å into the Ru, where heights are negative, to 1.0 Å beyond the interface. The guest wasn't tried on the sites of the Al2O3 or inside that, where it may lie lower. An optimiser of ours then relaxed on r²SCAN's forces the forms that might be lowest, and the forms and saddles of the lowest routes, aiming at 0.03 eV/Å, on 6 k-points and with a Gaussian smearing of 0.25 eV. Those runs had no spin. Hops in which atoms pass from site to site in a ring round the cell were left out. Each relaxed hop was traced from end to end, in steps that move no atom by more than about 1 Å, so a short one may have no points but its ends and its top. No frequencies were calculated. Each energy is a single point on 31 k-points, with a search for lower electronic states, extrapolated from a smearing of 0.15 eV. There the program solves a few k-points and interpolates to the rest, and the search's trials take a coarser mesh. The other methods are such single points on r²SCAN's deciding structures, on 31 k-points, scaled to their own volume of Ru: PBEsol (510 eV, lengths × 0.9954) and RPBE (510 eV, lengths × 1.0116). Lengths, charges and moments are r²SCAN's. A route is a chain of hops that carries Ta on without end, at least partly along the named direction, and its migration barrier is its highest point over that defect's lowest form. A guest and its vacancy or extra atom travel together, within about half the cell's width, so routes on which they part are left out. Each activation energy counts from the lowest state in its own cell, so where the interface binds the mover it can have a higher one than the crystal and still carry more. An activation energy adds the cost of forming that defect from the lowest state of Ta in the same cell, with the host's atoms taken from or given to the perfect crystal.", "known_errors": "In random cases without a gap, a second search, twice as hard and on another potential, changed the easiest direction's value by 0.03 eV on average (2% of the mean value), and by over 0.1 eV in 4 of 32, and the other direction's by 0.02 eV on average (1% of the mean value), and by over 0.1 eV in 3 of 32. In tests, mostly of metals' grain boundaries, a new search in a cell of about twice the area changed the easiest direction's value by 0.15 eV on average (8% of the mean value), and by over 0.1 eV in 7 of 12, and the other direction's by 0.13 eV on average (6% of the mean value), and by over 0.1 eV in 3 of 11. One ordered boundary or interface at 0 K isn't a real one, which is more disordered and has many routes.", "lab_check": "This sort missed its lab check, of activation energies along wires' interfaces. Differences between liners or caps were off by 0.39 eV, or 128% of their measured size. Real liners and caps are often amorphous, and ours are crystals.", "clean_interface": {"method": "r²SCAN", "surface_cells_of_wire_and_partner": [3, 1], "angle_between_their_shortest_lattice_vectors_deg": 30.0, "wire_strain_percent": 0, "partner_principal_strains_percent": [-1.6, -1.6], "wire_thickness_A": 14.9, "partner_thickness_A": 9.7, "wire_atoms_in_a_full_layer": 12, "wire_atoms_added_at_the_interface": 0, "wires_outer_layers": [{"atoms": 12, "spacing_from_the_partners_first_layer_A": 1.98}], "pairs_across_the_interface": {"Ru-Al": {"shortest_A": 2.57, "within_3.2_A": {"pairs_per_nm2": 15.8, "mean_A": 2.57}}, "Ru-O": {"shortest_A": 2.3, "within_2.54_A": {"pairs_per_nm2": 15.8, "mean_A": 2.3}}}, "work_of_separation_J_m2": 1.55, "work_of_parting_one_layer_within_the_wire_J_m2": 6.49, "found_by": "learned potentials' searches over translations and the number of the wire's atoms, with the lowest forms relaxed in r²SCAN. The orientation and termination were chosen, and the interface was kept sharp.", "works_between_the_materials": "They're of this form in a slab with the oxide's far face bare, since a second interface raises them."}, "in_the_perfect_crystal": [{"defect": "Ta on a site", "searched": {"PET-MAD": {"starts": 5, "forms": 1}, "r²SCAN": {"forms": 1}}, "forms": [{"form": "A", "Ta": {"neighbours_A": {"Ru": [2.68, 2.68, 2.68, 2.68, 2.68, 2.68, 2.74, 2.74, 2.74, 2.74, 2.74, 2.74]}, "next_atom_beyond_those_A": 3.78, "Voronoi_volume_A3": 14.0, "from_the_nearest_Ru_site_A": 0.0, "Bader_charge_e": 1.4}, "over_the_lowest_form_eV": {"r²SCAN": 0.0}}], "lowest_form_over_the_lowest_state_of_Ta_here_eV": {"r²SCAN": 0.0, "PBEsol": 0.0, "RPBE": 0.0}}, {"defect": "Ta in place of Ru, with one Ru vacancy", "searched": {"PET-MAD": {"starts": 40, "forms": 14, "paths": 50}, "r²SCAN": {"forms": 7, "paths": 3, "further_tops_looked_at": 2}}, "forms": [{"form": "A", "Ta": {"neighbours_A": {"Ru": [2.63, 2.63, 2.66, 2.66, 2.73, 2.74, 2.74, 2.75, 2.75, 2.79, 2.79]}, "next_atom_beyond_those_A": 3.68, "Voronoi_volume_A3": 15.4, "from_the_nearest_Ru_site_A": 0.13, "Bader_charge_e": 1.39}, "emptiest_Ru_site_before_it_was_emptied": {"neighbours_A": {"Ru": [2.64, 2.64, 2.64, 2.64, 2.64, 2.64, 2.7, 2.7, 2.7, 2.7, 2.7, 2.7]}, "next_atom_beyond_those_A": 3.78, "Voronoi_volume_A3": 13.5}, "nearest_atom_to_that_site_now_A": 2.51, "Ta_to_that_A": 2.51, "over_the_lowest_form_eV": {"r²SCAN": 0.0}}, {"form": "B", "Ta": {"neighbours_A": {"Ru": [2.67, 2.67, 2.68, 2.69, 2.69, 2.71, 2.71, 2.73, 2.73, 2.74, 2.75, 2.75]}, "next_atom_beyond_those_A": 3.75, "Voronoi_volume_A3": 14.1, "from_the_nearest_Ru_site_A": 0.03, "Bader_charge_e": 1.41}, "emptiest_Ru_site_before_it_was_emptied": {"neighbours_A": {"Ru": [2.64, 2.64, 2.64, 2.64, 2.64, 2.64, 2.7, 2.7, 2.7, 2.7, 2.7, 2.7]}, "next_atom_beyond_those_A": 3.78, "Voronoi_volume_A3": 13.5}, "nearest_atom_to_that_site_now_A": 2.56, "Ta_to_that_A": 5.02, "over_the_lowest_form_eV": {"r²SCAN": 0.03}}, {"form": "C", "Ta": {"neighbours_A": {"Ru": [2.64, 2.64, 2.67, 2.68, 2.68, 2.71, 2.72, 2.72, 2.77, 2.79, 2.86]}, "next_atom_beyond_those_A": 3.66, "Voronoi_volume_A3": 15.4, "from_the_nearest_Ru_site_A": 0.12, "Bader_charge_e": 1.38}, "emptiest_Ru_site_before_it_was_emptied": {"neighbours_A": {"Ru": [2.64, 2.64, 2.64, 2.64, 2.64, 2.64, 2.7, 2.7, 2.7, 2.7, 2.7, 2.7]}, "next_atom_beyond_those_A": 3.78, "Voronoi_volume_A3": 13.5}, "nearest_atom_to_that_site_now_A": 2.59, "Ta_to_that_A": 2.59, "over_the_lowest_form_eV": {"r²SCAN": 0.07}}, {"form": "D", "Ta": {"neighbours_A": {"Ru": [2.67, 2.67, 2.67, 2.67, 2.68, 2.68, 2.73, 2.73, 2.74, 2.74, 2.76, 2.76]}, "next_atom_beyond_those_A": 3.77, "Voronoi_volume_A3": 14.0, "from_the_nearest_Ru_site_A": 0.0, "Bader_charge_e": 1.42}, "emptiest_Ru_site_before_it_was_emptied": {"neighbours_A": {"Ru": [2.64, 2.64, 2.64, 2.64, 2.64, 2.64, 2.7, 2.7, 2.7, 2.7, 2.7, 2.7]}, "next_atom_beyond_those_A": 3.78, "Voronoi_volume_A3": 13.5}, "nearest_atom_to_that_site_now_A": 2.61, "Ta_to_that_A": 5.41, "over_the_lowest_form_eV": {"r²SCAN": 0.09}}, {"form": "E", "Ta": {"neighbours_A": {"Ru": [2.67, 2.67, 2.68, 2.68, 2.68, 2.68, 2.73, 2.73, 2.74, 2.74, 2.75, 2.75]}, "next_atom_beyond_those_A": 3.77, "Voronoi_volume_A3": 14.0, "from_the_nearest_Ru_site_A": 0.0, "Bader_charge_e": 1.4}, "emptiest_Ru_site_before_it_was_emptied": {"neighbours_A": {"Ru": [2.64, 2.64, 2.64, 2.64, 2.64, 2.64, 2.7, 2.7, 2.7, 2.7, 2.7, 2.7]}, "next_atom_beyond_those_A": 3.78, "Voronoi_volume_A3": 13.5}, "nearest_atom_to_that_site_now_A": 2.61, "Ta_to_that_A": 4.68, "over_the_lowest_form_eV": {"r²SCAN": 0.14}}], "lowest_form_over_the_lowest_state_of_Ta_here_eV": {"r²SCAN": 2.72, "PBEsol": 2.93, "RPBE": 2.57}, "main_hops": [{"hop": 1, "between_forms": ["C", "C"], "atoms_that_move_A": [["Ta", 2.47]], "Ta_at_the_top": {"neighbours_A": {"Ru": [2.44, 2.48, 2.48, 2.52, 2.89, 2.89, 2.89, 2.89]}, "next_atom_beyond_those_A": 3.5, "Voronoi_volume_A3": 17.3, "Bader_charge_e": 1.38}, "top_over_its_two_ends_eV": {"r²SCAN": [1.54, 1.54]}, "top_over_the_lowest_form_eV": {"r²SCAN": 1.62}}, {"hop": 2, "between_forms": ["one that isn't listed", "C"], "atoms_that_move_A": [["Ru", 2.66]], "Ru_at_the_top": {"neighbours_A": {"Ru": [2.4, 2.45, 2.45, 2.54, 2.8, 2.8, 2.86, 2.86]}, "next_atom_beyond_those_A": 3.42, "Voronoi_volume_A3": 16.8, "Bader_charge_e": 0.07}, "top_over_the_lowest_form_eV": {"r²SCAN": 2.32}}, {"hop": 3, "between_forms": ["E", "C"], "atoms_that_move_A": [["Ru", 2.64]], "Ru_at_the_top": {"neighbours_A": {"Ru": [2.39, 2.44, 2.44, 2.55, 2.81, 2.81, 2.82, 2.82]}, "next_atom_beyond_those_A": 3.47, "Voronoi_volume_A3": 16.7, "Bader_charge_e": 0.07}, "top_over_its_two_ends_eV": {"r²SCAN": [2.24, 2.3]}, "top_over_the_lowest_form_eV": {"r²SCAN": 2.37}}], "lowest_route_in_any_direction": {"hops_in_a_repeat": 6, "repeat_A": 2.7, "highest_hop": 3, "migration_barrier_eV": {"r²SCAN": 2.37, "PBEsol": 2.44, "RPBE": 2.18}}}, {"defect": "Ta as an interstitial, or on a site beside an interstitial Ru atom", "not_calculated": "The learned potential put this defect's forms, and any routes that it found, over 1 eV above another's."}], "at_the_interface": [{"defect": "Ta on a site", "searched": {"PET-MAD": {"starts": 20, "forms": 5}, "r²SCAN": {"forms": 1}}, "forms": [{"form": "A", "Ta": {"height_A": -0.82, "neighbours_A": {"O": [2.07]}, "next_atom_beyond_those_A": 2.67, "Voronoi_volume_A3": 13.9, "from_the_nearest_Ru_site_A": 0.19}, "host_atoms_well_off_their_sites": 1, "over_the_lowest_form_eV": {"r²SCAN": 0.0}}]}, {"defect": "Ta in place of Ru, with one Ru vacancy", "searched": {"PET-MAD": {"starts": 76, "forms": 55, "paths": 192}, "r²SCAN": {"forms": 10, "paths": 7, "further_tops_looked_at": 5}}, "forms": [{"form": "A", "Ta": {"height_A": -0.81, "neighbours_A": {"O": [2.06]}, "next_atom_beyond_those_A": 2.65, "Voronoi_volume_A3": 15.0, "from_the_nearest_Ru_site_A": 0.21}, "emptiest_Ru_site_before_it_was_emptied": {"height_A": -0.99, "neighbours_A": {"O": [2.3], "Ru": [2.56, 2.56, 2.61, 2.64, 2.64, 2.65, 2.65, 2.83, 2.83], "Al": [2.57]}, "next_atom_beyond_those_A": 3.45, "Voronoi_volume_A3": 13.2}, "nearest_atom_to_that_site_now_A": 2.25, "Ta_to_that_A": 2.55, "host_atoms_well_off_their_sites": 1, "over_the_lowest_form_eV": {"r²SCAN": 0.0}}, {"form": "B", "Ta": {"height_A": -0.84, "neighbours_A": {"O": [2.07]}, "next_atom_beyond_those_A": 2.65, "Voronoi_volume_A3": 13.8, "from_the_nearest_Ru_site_A": 0.17}, "emptiest_Ru_site_before_it_was_emptied": {"height_A": -0.99, "neighbours_A": {"O": [2.3], "Ru": [2.56, 2.56, 2.61, 2.64, 2.64, 2.65, 2.65, 2.83, 2.83], "Al": [2.57]}, "next_atom_beyond_those_A": 3.45, "Voronoi_volume_A3": 13.2}, "nearest_atom_to_that_site_now_A": 2.27, "Ta_to_that_A": 5.3, "host_atoms_well_off_their_sites": 1, "over_the_lowest_form_eV": {"r²SCAN": 0.0}}, {"form": "C", "Ta": {"height_A": -0.82, "neighbours_A": {"O": [2.07]}, "next_atom_beyond_those_A": 2.66, "Voronoi_volume_A3": 15.0, "from_the_nearest_Ru_site_A": 0.21}, "emptiest_Ru_site_before_it_was_emptied": {"height_A": -0.99, "neighbours_A": {"O": [2.3], "Ru": [2.56, 2.56, 2.61, 2.64, 2.64, 2.65, 2.65, 2.83, 2.83], "Al": [2.57]}, "next_atom_beyond_those_A": 3.45, "Voronoi_volume_A3": 13.2}, "nearest_atom_to_that_site_now_A": 2.26, "Ta_to_that_A": 2.57, "host_atoms_well_off_their_sites": 1, "over_the_lowest_form_eV": {"r²SCAN": 0.04}}, {"form": "D", "Ta": {"height_A": -0.84, "neighbours_A": {"O": [2.08]}, "next_atom_beyond_those_A": 2.63, "Voronoi_volume_A3": 14.9, "from_the_nearest_Ru_site_A": 0.16}, "emptiest_Ru_site_before_it_was_emptied": {"height_A": -0.99, "neighbours_A": {"O": [2.3], "Ru": [2.56, 2.56, 2.61, 2.64, 2.64, 2.65, 2.65, 2.83, 2.83], "Al": [2.57]}, "next_atom_beyond_those_A": 3.45, "Voronoi_volume_A3": 13.2}, "nearest_atom_to_that_site_now_A": 2.29, "Ta_to_that_A": 2.66, "host_atoms_well_off_their_sites": 1, "over_the_lowest_form_eV": {"r²SCAN": 0.07}}, {"form": "E", "Ta": {"height_A": -0.81, "neighbours_A": {"O": [2.06]}, "next_atom_beyond_those_A": 2.66, "Voronoi_volume_A3": 13.9, "from_the_nearest_Ru_site_A": 0.2, "moment_muB": -0.02}, "emptiest_Ru_site_before_it_was_emptied": {"height_A": -3.03, "neighbours_A": {"Ru": [2.61, 2.61, 2.61, 2.65, 2.65, 2.65, 2.7, 2.7, 2.7, 2.7, 2.7, 2.7]}, "next_atom_beyond_those_A": 3.67, "Voronoi_volume_A3": 13.4}, "nearest_atom_to_that_site_now_A": 2.53, "Ta_to_that_A": 3.83, "host_atoms_well_off_their_sites": 1, "over_the_lowest_form_eV": {"r²SCAN": 2.15}}], "main_hops": [{"hop": 1, "between_forms": ["D", "C"], "atoms_that_move_A": [["Ta", 2.57], ["Al", 1.27], ["Al", 1.27]], "Ta_at_the_top": {"height_A": -0.63, "neighbours_A": {"O": [2.2, 2.21], "Ru": [2.44, 2.46, 2.61], "Al": [2.74]}, "next_atom_beyond_those_A": 3.04, "Voronoi_volume_A3": 15.5}, "top_over_its_two_ends_eV": {"r²SCAN": [2.05, 2.09]}, "top_over_the_lowest_form_eV": {"r²SCAN": 2.12}}, {"hop": 2, "between_forms": ["E", "one that isn't listed"], "atoms_that_move_A": [["Ru", 2.53]], "Ru_at_the_top": {"height_A": -1.92, "neighbours_A": {"Ru": [2.43, 2.47, 2.5, 2.57, 2.86, 2.93], "Al": [2.74], "Ta": [2.84]}, "next_atom_beyond_those_A": 3.1, "Voronoi_volume_A3": 16.7}, "top_over_the_lowest_form_eV": {"r²SCAN": 2.37}}, {"hop": 3, "between_forms": ["E", "D"], "atoms_that_move_A": [["Ru", 2.54]], "Ru_at_the_top": {"height_A": -1.93, "neighbours_A": {"Ru": [2.44, 2.47, 2.5, 2.57, 2.84, 2.95], "Al": [2.74], "Ta": [2.87]}, "next_atom_beyond_those_A": 3.07, "Voronoi_volume_A3": 16.7, "moment_muB": 0.41}, "top_over_its_two_ends_eV": {"r²SCAN": [0.23, 2.31]}, "top_over_the_lowest_form_eV": {"r²SCAN": 2.38}}], "lowest_route_along_[2-1-10]": {"hops_in_a_repeat": 8, "repeat_A": {"[2-1-10]": 4.06, "[01-10]": 2.34}, "highest_hop": 3, "migration_barrier_eV": {"r²SCAN": 2.38, "PBEsol": 2.53, "RPBE": 2.25}}, "lowest_route_along_[01-10]": {"hops_in_a_repeat": 8, "repeat_A": {"[2-1-10]": 4.06, "[01-10]": 2.34}, "highest_hop": 3, "migration_barrier_eV": {"r²SCAN": 2.38, "PBEsol": 2.53, "RPBE": 2.25}}}, {"defect": "Ta as an interstitial, or on a site beside an interstitial Ru atom", "not_calculated": "The learned potential put this defect's forms, and any routes that it found, over 1 eV above another's."}], "no_result": "These searches give no activation energy along the interface, since its energies there include the clean cell's own gain.", "run_times": ["search for forms and paths on the learned potential PET-MAD, 16 runs (95 to 164 atoms): 2 to 4,770 s each on 8 vCPUs (AMD EPYC, Intel Xeon).", "search for forms and paths on the learned potential PET-MAD, 2 runs (163 to 165 atoms): 1,261 to 2,506 s each on 16 vCPUs (AMD EPYC).", "force constants on the learned potential PET-MAD, from which DFT's optimiser starts, 9 runs (163 to 164 atoms): 50 to 157 s each on 8 vCPUs (AMD EPYC, Intel Xeon).", "r²SCAN relaxations of forms, paths and saddles in the DFT code, 11 runs (163 to 164 atoms): 16 to 139 s each on one H100.", "r²SCAN single point, with a search for lower electronic states, in the DFT code, 11 runs (96 to 164 atoms): 34 to 88 s each on one H100.", "PBEsol stresses of the perfect crystal, for its lattice, in the DFT code (2 atoms): 13 s on 16 vCPUs (AMD EPYC).", "PBEsol single point, with a search for lower electronic states, in the DFT code, 6 runs (163 to 164 atoms): 28 to 54 s each on one H100.", "RPBE stresses of the perfect crystal, for its lattice, in the DFT code (2 atoms): 13 s on 16 vCPUs (AMD EPYC).", "RPBE single point, with a search for lower electronic states, in the DFT code, 6 runs (163 to 164 atoms): 29 to 33 s each on one H100.", "r²SCAN relaxations of forms, paths and saddles in the DFT code, 10 runs (95 to 96 atoms): 358 to 2,198 s each on 8 vCPUs (AMD EPYC 9755).", "PBEsol single point, with a search for lower electronic states, in the DFT code, 6 runs (95 to 96 atoms): 311 to 731 s each on 8 vCPUs (AMD EPYC, AMD EPYC 9755).", "RPBE single point, with a search for lower electronic states, in the DFT code, 6 runs (95 to 96 atoms): 413 to 713 s each on 8 vCPUs (AMD EPYC, AMD EPYC 9755, Intel Xeon).", "r²SCAN single point, with a search for lower electronic states, in the DFT code, 8 runs (95 atoms): 868 to 1,542 s each on 8 vCPUs (AMD EPYC, AMD EPYC 9755, Intel Xeon).", "r²SCAN single point, with a search for lower electronic states, in the DFT code (96 atoms): 357 s on 16 vCPUs (AMD EPYC)."]}